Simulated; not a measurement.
{"formula": "Ba2RhPd", "space_group": "P2_1/m", "property": "Bader charges", "method": {"name": "r²SCAN, with Bader's analysis of the density", "program": "our DFT code", "known_error": "In our tests on over 100 crystals, our DFT code's and VASP's mean charges of an element differed by 0.01 e in the median, and by about 0.3 e at most, in perchlorates, where our DFT code's match a calculation with all the electrons."}, "notes": ["A Bader charge is not an oxidation state: in a salt it's usually smaller, and in an alloy it also counts how the atoms share the space.", "Our own script averages the atoms' charges, and gives any maximum of the density on a bond between two like atoms of a non-metal or metalloid to those atoms.", "Electrons between the atoms, as in an electride, count as an atom's unless the density has a maximum there."], "values": {"mean_charges_e": {"Ba": 1.11, "Rh": -1.17, "Pd": -1.06}, "mean_basin_volumes_Å3": {"Ba": 30.2, "Rh": 32.1, "Pd": 30.6}}, "structure": {"cell": {"a": 5.738, "b": 4.949, "c": 8.842, "beta": 101.53}, "sites": [["Ba", "2e", 0.2181, 0.25, 0.4335], ["Ba", "2e", 0.719, 0.25, 0.921], ["Rh", "2e", 0.2049, 0.25, 0.7642], ["Pd", "2e", 0.682, 0.25, 0.271]], "relaxed_in": "r²SCAN", "starting_structure": "a calculated one from the Alexandria database"}, "ground_state": {"method": "r²SCAN", "program": "our DFT code", "energy_above_hull_meV_per_atom": 66, "magnetic_order": "none"}, "run_times": {"this_property": ["Our DFT code, r²SCAN single point with Bader charges (8 atoms, 378 k-points): 14 s on 16 vCPUs (AMD EPYC)."]}}